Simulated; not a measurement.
{"material": "amorphous SiO₂/largely crystalline HfO₂ with an oxide layer of 75% Sc and 25% Y", "family": "dipole layers between amorphous silica and largely crystalline hafnia", "design": {"dopant": "Y", "codopant": "Sc", "share": 75}, "added_cations_1e14_per_cm2": {"Sc": 5.44, "Y": 1.81}, "method": "Learned potentials made this structure. NEP89 quenched the two films, and PET-MAD relaxed them, and then, with every mass set to 25 u, melted the middle of the stack at 5000 K, held it at 3200 K for 4.5 ps, cooled it to 1400 K in 9 ps and then to 100 K, and relaxed it. r²SCAN at 500 eV (PAW, Γ point, dipole correction) then relaxed it for up to 12 steps, towards 0.12 eV/Å. Atoms tagged 0 stayed where the potentials put them, and those tagged 2 moved as one body. The undoped stacks' and crystalline oxides' values were calculated beforehand in the DFT code, with the same PAW files. A threshold shift is the vacuum step of a blank, which is the same stack with a layer of HfO₂, less this stack's.", "check_against_measurements": "This method missed its check: for six elements, differences between mean shifts were 0.32 V off, where 0.25 was allowed and predicting no change gives 0.44. That supports a large change's direction, and not its size. The other quantities are unchecked. Measured with Sc alone, in other stacks: −0.05 V for a whole film of its oxide, with fixed charge taken out (Adachi et al., ECS Transactions 11(4), 157, 2007). Measured with Y alone, in other stacks: −0.14 V for 0.1 nm of its oxide, and −0.22 V for 0.7 nm (Zheng et al., IEEE Transactions on Electron Devices, 2022).", "limits": "There is no silicon channel, gate metal or fixed charge, and the layer was put at the interface by hand. The potentials have no explicit long-range electrostatics. PET-MAD's energies favour large dipoles more than r²SCAN's do, so it probably exaggerates differences between layers. The slab's free faces can set its gap. The melt's height is fixed by an assumed volume for each oxide, which the added thickness mostly repeats.", "note": "This is one small glass. Its step scatters from glass to glass by 0.6 to 1.2 V, depending on the layer, so only the mean of many is a prediction. A state's shares are as the DFT code divides it among the atoms, and another division would give other shares.", "zero_of_the_shifts": "The blank only adds HfO₂ to HfO₂, which should shift nothing, yet its vacuum step lies 0.26 ± 0.05 V from that of the stack with no layer, for an unknown cause. So the zero of these shifts is unsure by about that much, and those from the blank were mostly more negative than the measured ones. This layer's mean shift is negative from the blank and positive from the stack with no layer, so the calculation doesn't show which way it moves a threshold.", "threshold_shift_of_all_cells_V": {"mean": -0.136, "standard_error": 0.066, "cells": 128, "mean_from_the_stack_with_no_layer": 0.129}, "r2SCAN": {"vacuum_step_hafnia_less_silica_eV": -0.113, "slab_gap_eV": 3.628, "highest_filled_state_shares": {"Si": 0.0, "O": 0.96, "Hf": 0.03, "Sc": 0.0, "Y": 0.0}, "lowest_empty_state_shares": {"Si": 0.02, "O": 0.25, "Hf": 0.03, "Sc": 0.68, "Y": 0.02}, "threshold_shift_V": -0.283, "largest_force_left_eV_per_angstrom": 0.116, "dopants": {"Sc": {"effective_coordination_number": 5.11, "oxygen_bond_angstrom": 2.111, "share_of_its_oxygens_on_Si": 0.62, "share_of_its_oxygens_on_Hf": 0.62}, "Y": {"effective_coordination_number": 5.81, "oxygen_bond_angstrom": 2.338, "share_of_its_oxygens_on_Si": 0.29, "share_of_its_oxygens_on_Hf": 0.79}}, "Si_O_Si_bridges": 40, "oxygens_on_one_Si": 16, "O_O_bonds": 0}, "structure_from_the_learned_potentials": {"cell_angstrom": [10.5, 10.5, 30.0], "elements": "Si O O Si Si Si Si O O Si Si O Si O O O O O O Si O O Si O O O O Si O Si O Si O O O O O O Si O O O Si O Si O Si Si O Si O Si Si O O Si O O O O O O O Si O Si O O O O O O O O O O Hf O O O O O O Hf Hf O Hf Hf Hf Hf O Hf O O Hf Hf Hf O O O O O O Hf Hf O O O O O O O Hf O O Hf O O O O O Hf O Hf O O O O O O O Hf O Hf O Hf Hf O O O Hf O Hf Hf O Sc Sc O O O Sc O Sc O Sc Sc O O Y O Y O O O", "tags": "11100111110010101000110110011010100010101011100001110010100110110111010111121121121111111211121121112122112111212211122121112212122112112111221111111111111111111111", "positions_angstrom": [[8.296, 2.424, 14.214], [4.434, 4.711, 10.7], [1.979, 0.742, 12.454], [3.596, 3.694, 6.717], [5.059, 10.08, 8.537], [7.131, 7.692, 13.951], [1.197, 8.382, 12.566], [6.764, 7.649, 12.368], [8.746, 0.84, 11.62], [3.068, 2.588, 14.298], [6.963, 6.134, 8.304], [6.933, 4.547, 8.595], [9.424, 9.936, 11.129], [4.485, 0.013, 5.326], [8.61, 6.062, 11.698], [4.47, 0.942, 7.84], [0.414, 2.251, 11.122], [0.477, 1.61, 7.984], [4.698, 9.013, 7.389], [1.615, 8.083, 7.176], [4.463, 7.448, 10.672], [10.293, 5.857, 9.433], [4.222, 6.594, 6.67], [0.714, 4.729, 11.749], [8.4, 3.409, 10.604], [10.227, 4.294, 7.326], [6.672, 10.283, 8.703], [3.907, 8.901, 11.196], [7.078, 1.474, 13.902], [5.058, 1.201, 6.323], [6.532, 1.926, 19.953], [3.952, 9.093, 5.925], [10.176, 10.404, 9.812], [4.401, 7.62, 5.389], [2.312, 8.982, 5.966], [0.42, 6.954, 7.103], [2.277, 8.607, 11.36], [8.428, 6.353, 7.602], [4.289, 3.342, 9.818], [5.656, 6.439, 7.412], [10.44, 9.466, 12.354], [4.059, 3.789, 8.264], [1.989, 2.083, 11.605], [3.163, 2.335, 10.484], [7.229, 3.252, 9.487], [4.502, 2.638, 5.873], [7.608, 0.792, 7.804], [0.862, 3.185, 7.801], [8.03, 2.126, 8.676], [7.746, 7.262, 11.112], [1.844, 1.749, 15.08], [0.992, 5.074, 10.199], [9.959, 5.845, 7.842], [2.048, 3.235, 6.701], [8.508, 8.681, 10.813], [10.395, 0.1, 8.238], [6.976, 6.93, 9.719], [1.39, 3.783, 9.228], [3.802, 5.15, 6.068], [4.338, 9.89, 9.979], [2.288, 6.045, 10.204], [8.996, 0.065, 7.375], [1.944, 8.974, 13.906], [3.671, 6.094, 11.027], [0.916, 9.347, 7.976], [9.328, 2.369, 11.434], [5.784, 2.683, 9.986], [4.497, 9.307, 12.671], [6.688, 1.162, 6.488], [0.652, 6.934, 12.976], [2.917, 7.122, 7.584], [5.657, 7.596, 14.67], [3.847, 10.174, 20.772], [9.578, 1.568, 14.854], [5.089, 6.105, 16.864], [6.753, 0.379, 24.674], [5.432, 8.122, 16.737], [2.483, 3.147, 12.827], [8.682, 6.155, 23.034], [4.371, 4.91, 19.706], [3.564, 8.737, 15.916], [9.947, 4.115, 22.292], [3.146, 4.106, 14.875], [8.669, 9.578, 16.226], [8.079, 2.121, 18.56], [6.679, 3.44, 17.855], [10.476, 4.453, 18.602], [5.469, 6.701, 19.99], [0.233, 2.459, 21.284], [5.28, 5.955, 23.543], [9.056, 7.796, 20.863], [5.577, 2.477, 21.87], [4.273, 1.544, 14.46], [3.593, 9.547, 23.502], [5.61, 10.27, 20.006], [10.356, 6.056, 21.772], [7.619, 7.733, 22.327], [4.012, 2.491, 20.575], [3.756, 3.042, 17.218], [5.632, 10.125, 15.975], [6.665, 4.957, 24.517], [9.068, 3.058, 12.881], [0.385, 7.656, 22.797], [5.513, 9.998, 23.483], [2.735, 8.326, 19.295], [6.436, 8.508, 20.708], [7.426, 2.822, 22.584], [6.238, 6.164, 21.765], [9.352, 5.926, 17.471], [3.569, 7.469, 21.002], [2.005, 2.618, 22.418], [10.261, 6.053, 19.758], [2.757, 0.69, 22.246], [6.078, 8.026, 23.654], [8.161, 0.605, 17.321], [8.879, 7.349, 18.776], [1.371, 3.843, 20.044], [6.398, 0.411, 21.866], [4.638, 4.242, 22.52], [0.062, 9.516, 15.482], [3.526, 6.687, 24.045], [2.931, 4.214, 21.278], [1.305, 4.293, 17.131], [0.453, 0.014, 18.8], [8.561, 9.413, 22.945], [9.905, 0.947, 22.389], [2.219, 9.752, 17.852], [8.917, 2.542, 24.623], [9.194, 3.402, 17.242], [1.853, 5.781, 22.011], [4.473, 1.433, 23.07], [0.287, 2.866, 16.066], [2.36, 6.512, 15.164], [8.195, 1.071, 23.504], [9.903, 8.839, 17.799], [10.178, 9.52, 21.63], [8.319, 4.198, 23.718], [0.54, 1.523, 17.533], [1.343, 0.929, 20.455], [9.307, 0.079, 19.93], [2.476, 7.814, 22.801], [1.471, 9.745, 22.55], [4.914, 2.972, 18.752], [1.779, 5.214, 13.548], [0.986, 8.78, 20.075], [1.64, 8.206, 16.288], [9.172, 5.196, 13.345], [0.242, 4.404, 14.538], [2.332, 6.986, 17.892], [7.69, 9.179, 14.367], [0.74, 0.238, 14.023], [4.842, 8.453, 18.712], [3.72, 7.818, 14.066], [7.111, 6.315, 18.972], [5.764, 0.086, 14.08], [3.179, 5.18, 16.704], [9.437, 3.022, 19.755], [7.484, 8.104, 17.048], [7.465, 5.153, 16.625], [8.056, 6.486, 14.515], [3.705, 0.654, 16.66], [3.419, 6.203, 12.652], [7.943, 3.86, 14.864], [4.895, 0.868, 18.396]]}, "structure_after_r2SCAN": {"cell_angstrom": [10.5, 10.5, 30.0], "elements": "Si O O Si Si Si Si O O Si Si O Si O O O O O O Si O O Si O O O O Si O Si O Si O O O O O O Si O O O Si O Si O Si Si O Si O Si Si O O Si O O O O O O O Si O Si O O O O O O O O O O Hf O O O O O O Hf Hf O Hf Hf Hf Hf O Hf O O Hf Hf Hf O O O O O O Hf Hf O O O O O O O Hf O O Hf O O O O O Hf O Hf O O O O O O O Hf O Hf O Hf Hf O O O Hf O Hf Hf O Sc Sc O O O Sc O Sc O Sc Sc O O Y O Y O O O", "tags": "11100111110010101000110110011010100010101011100001110010100110110111010111121121121111111211121121112122112111212211122121112212122112112111221111111111111111111111", "positions_angstrom": [[8.265, 2.575, 14.215], [4.478, 4.78, 10.681], [1.994, 0.85, 12.497], [3.596, 3.694, 6.717], [5.059, 10.08, 8.537], [7.111, 7.884, 13.936], [1.166, 8.512, 12.561], [6.756, 7.778, 12.352], [8.716, 0.928, 11.595], [3.036, 2.757, 14.301], [6.963, 6.134, 8.304], [6.933, 4.547, 8.595], [9.393, 10.018, 11.123], [4.485, 0.013, 5.326], [8.571, 6.135, 11.69], [4.47, 0.942, 7.84], [0.412, 2.314, 11.152], [0.477, 1.61, 7.984], [4.698, 9.013, 7.389], [1.615, 8.083, 7.176], [4.445, 7.525, 10.649], [10.306, 5.878, 9.42], [4.222, 6.594, 6.67], [0.73, 4.81, 11.725], [8.416, 3.469, 10.578], [10.227, 4.294, 7.326], [6.672, 10.283, 8.703], [3.889, 8.971, 11.188], [7.044, 1.636, 13.885], [5.058, 1.201, 6.323], [6.461, 2.253, 19.936], [3.952, 9.093, 5.925], [10.182, 10.444, 9.812], [4.401, 7.62, 5.389], [2.312, 8.982, 5.966], [0.42, 6.954, 7.103], [2.259, 8.704, 11.36], [8.428, 6.353, 7.602], [4.309, 3.391, 9.829], [5.656, 6.439, 7.412], [10.412, 9.588, 12.351], [4.059, 3.789, 8.264], [1.992, 2.176, 11.628], [3.177, 2.411, 10.516], [7.237, 3.26, 9.489], [4.502, 2.638, 5.873], [7.608, 0.792, 7.804], [0.862, 3.185, 7.801], [8.03, 2.126, 8.676], [7.72, 7.34, 11.1], [1.804, 1.939, 15.087], [1.015, 5.106, 10.177], [9.959, 5.845, 7.842], [2.048, 3.235, 6.701], [8.498, 8.75, 10.788], [10.395, 0.1, 8.238], [6.965, 6.962, 9.704], [1.39, 3.783, 9.228], [3.802, 5.15, 6.068], [4.317, 9.942, 9.962], [2.32, 6.067, 10.156], [8.996, 0.065, 7.375], [1.893, 9.096, 13.907], [3.685, 6.154, 11.01], [0.916, 9.347, 7.976], [9.326, 2.45, 11.444], [5.792, 2.702, 9.997], [4.469, 9.407, 12.65], [6.688, 1.162, 6.488], [0.635, 7.054, 12.932], [2.917, 7.122, 7.584], [5.639, 7.822, 14.657], [3.785, 10.495, 20.756], [9.536, 1.737, 14.883], [5.038, 6.333, 16.814], [6.68, 0.725, 24.647], [5.386, 8.338, 16.728], [2.46, 3.276, 12.819], [8.61, 6.502, 23.007], [4.298, 5.216, 19.668], [3.537, 8.936, 15.873], [9.874, 4.461, 22.266], [3.113, 4.284, 14.849], [8.62, 9.86, 16.233], [8.034, 2.41, 18.56], [6.623, 3.718, 17.835], [10.416, 4.772, 18.574], [5.39, 7.004, 19.982], [0.153, 2.804, 21.261], [5.207, 6.302, 23.517], [8.983, 8.141, 20.832], [5.498, 2.832, 21.85], [4.236, 1.712, 14.469], [3.52, 9.893, 23.475], [5.544, 10.595, 20.001], [10.282, 6.402, 21.753], [7.546, 8.08, 22.301], [3.934, 2.814, 20.561], [3.692, 3.309, 17.2], [5.595, 10.34, 15.969], [6.592, 5.303, 24.491], [9.053, 3.162, 12.874], [0.312, 8.002, 22.771], [5.44, 10.344, 23.457], [2.661, 8.6, 19.251], [6.366, 8.831, 20.67], [7.354, 3.168, 22.558], [6.168, 6.497, 21.741], [9.28, 6.223, 17.447], [3.51, 7.789, 20.975], [1.932, 2.965, 22.392], [10.181, 6.373, 19.734], [2.684, 1.036, 22.22], [6.005, 8.372, 23.627], [8.084, 0.914, 17.283], [8.786, 7.634, 18.761], [1.307, 4.179, 20.015], [6.325, 0.757, 21.84], [4.566, 4.588, 22.494], [0.025, 9.694, 15.482], [3.453, 7.033, 24.019], [2.851, 4.55, 21.264], [1.238, 4.568, 17.094], [0.411, 0.303, 18.8], [8.488, 9.759, 22.918], [9.832, 1.293, 22.362], [2.154, 9.995, 17.797], [8.844, 2.889, 24.596], [9.152, 3.671, 17.219], [1.78, 6.128, 21.985], [4.4, 1.779, 23.044], [0.24, 3.108, 16.068], [2.342, 6.687, 15.13], [8.122, 1.417, 23.478], [9.781, 9.174, 17.84], [10.11, 9.866, 21.62], [8.246, 4.544, 23.692], [0.529, 1.811, 17.544], [1.278, 1.265, 20.44], [9.252, 0.467, 19.908], [2.403, 8.16, 22.775], [1.398, 10.092, 22.523], [4.855, 3.268, 18.726], [1.749, 5.353, 13.516], [0.941, 9.106, 20.064], [1.619, 8.404, 16.233], [9.09, 5.314, 13.376], [0.199, 4.586, 14.509], [2.256, 7.234, 17.867], [7.671, 9.369, 14.344], [0.717, 0.404, 14.044], [4.758, 8.724, 18.673], [3.697, 7.952, 14.058], [7.022, 6.614, 18.949], [5.728, 0.247, 14.072], [3.13, 5.392, 16.674], [9.356, 3.384, 19.744], [7.425, 8.389, 17.034], [7.42, 5.39, 16.599], [8.014, 6.666, 14.509], [3.672, 0.874, 16.65], [3.42, 6.292, 12.628], [7.918, 4.031, 14.831], [4.834, 1.164, 18.383]]}, "run_times": ["melt and quench of 2 cells with the learned potential PET-MAD, 64 runs (164 atoms): 3,015 to 5,520 s each on 4 vCPUs (AMD EPYC, Intel Xeon).", "r²SCAN relaxation, 128 runs (164 atoms): 101 to 997 s each on 16 vCPUs (AMD EPYC, Intel Xeon).", "HSE06 single point, 4 runs (164 atoms): 421 to 898 s each on 16 vCPUs (AMD EPYC, Intel Xeon)."]}